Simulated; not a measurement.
{"formula": "CuCdCr4Se8", "space_group": "F-43m", "property": "Bader charges", "method": {"name": "r²SCAN, with Bader's analysis of the density", "program": "our DFT code", "known_error": "In our tests on over 100 crystals, our DFT code's and VASP's mean charges of an element differed by 0.01 e in the median, and by about 0.3 e at most, in perchlorates, where our DFT code's match a calculation with all the electrons."}, "notes": ["A Bader charge is not an oxidation state: in a salt it's usually smaller, and in an alloy it also counts how the atoms share the space.", "Our own script averages the atoms' charges, and gives any maximum of the density on a bond between two like atoms of a non-metal or metalloid to those atoms.", "Electrons between the atoms, as in an electride, count as an atom's unless the density has a maximum there.", "The remaining notes are on the crystal's structure and ground state.", "Without a U, r²SCAN can turn an insulating sulfide or selenide with moments into a metal, as r²SCAN did GaV₄S₈ in our tests, though most such metals had no gap in HSE06 either.", "r²SCAN can give a metal moments that are too large, or that the real one lacks, and can choose the wrong order."], "structure": {"cell": {"a": 10.604}, "sites": [["Cu", "4a", 0, 0, 0], ["Cd", "4c", 0.25, 0.25, 0.25], ["Cr", "16e", 0.6271, 0.6271, 0.6271], ["Se", "16e", 0.3895, 0.3895, 0.3895], ["Se", "16e", 0.8673, 0.8673, 0.8673]], "relaxed_in": "r²SCAN", "starting_structure": "a calculated one, made by putting other elements into a structure from the Materials Project or the Crystallography Open Database and relaxing it with the learned potential PET-OMat"}, "values": {"mean_charges_e": {"Cu": 0.51, "Cd": 0.8, "Cr": 1.26, "Se": -0.79}, "mean_basin_volumes_Å3": {"Cu": 15.8, "Cd": 20.7, "Cr": 10.8, "Se": 27.3}}, "ground_state": {"method": "r²SCAN", "program": "our DFT code", "energy_above_hull_meV_per_atom": 18, "magnetic_order": "ferromagnetic"}, "notes_on_the_results": {"notes": ["The remaining notes are on the crystal's structure and ground state.", "The ground state's Fermi level lies about 0.4 eV below a gap of about 0.6 eV, with 1 hole between them for every 14 atoms."]}, "run_times": {"this_property": ["Our DFT code, r²SCAN single point with Bader charges (14 atoms, 8×8×8 k-mesh, spin-polarised): 1.8 min on 16 vCPUs (Intel Xeon)."]}}